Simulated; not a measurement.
{"formula": "CrSi", "space_group": "P2_13", "property": "a structure, formation energy and energy above competing phases from up to four learned potentials", "method": {"name": "a look by learned potentials, starting from the crystal as relaxed in r²SCAN", "program": "UPET 0.3.1; MACE 0.3.16; ASE 3.30", "run_in": "the learned potential PET-OMATPES", "as_run": ["Learned potentials relaxed the crystal again, with its symmetry kept, so the structure and all values here come from their relaxations and not from DFT's. They give no moments and no gap. This is PET-OMATPES's structure."], "in_general": "Up to four learned potentials, and not DFT, relax the crystal, its elements and its likeliest competing phases: PET-MAD 1.6 and PET-OMATPES, which learned r²SCAN, and PET-OMat and MACE-MPA-0, which learned PBE. The first that suits it gives the values. None has dispersion or tells magnetic orders apart. For nine in ten dense, nonmagnetic crystals, volume was within 1% of r²SCAN's, and energy above competing phases within 25 meV per atom. ASE relaxes each structure, and our own scripts compare their energies. A gas is taken as a solid, with a fixed correction to r²SCAN's gas in the potentials that learned that functional.", "caveats": ["In our tests against r²SCAN, PET-OMATPES's formation energies were typically 0.2 eV too low for each Cr (with a scatter of 0.15)."]}, "notes": ["potential | learned from | space group | volume (Å³ per atom) | formation energy (eV per atom) | height above the lowest mixture (meV per atom)", "Fixed settings of the potentials' relaxations of a crystal and its competing phases, unless a run says otherwise: BFGS moves the atoms and the cell together, in steps of up to 0.15 Å, until the forces are under 0.003 eV/Å or ten energies in a row lie within 0.04 meV per atom. It stops after 300 steps, or fewer in a cell of over 20 atoms, and has then settled only if its energy moved by under 2 meV per atom in the last fifth of those steps."], "caution": "Some of these results are doubtful; see the notes after them.", "structure": {"cell": {"a": 4.621}, "sites": [["Cr", "4a", 0.1114, 0.1114, 0.1114], ["Si", "4a", 0.4039, 0.4039, 0.4039]], "relaxed_in": "r²SCAN", "starting_structure": "a measured one from the Crystallography Open Database"}, "values": {"volume_in_a_learned_potential_at_its_own_relaxed_structure_in_Å³_per_atom": 12.11, "formation_energy_in_a_learned_potential_at_its_own_relaxed_structures_in_eV_per_atom": -0.272, "energy_above_competing_phases_in_a_learned_potential_at_its_own_relaxed_structures_in_meV_per_atom": 64}, "notes_on_the_results": {"notes": ["Learned potentials relaxed the crystal again, with its symmetry kept, so the structure and all values here come from their relaxations and not from DFT's. They give no moments and no gap. This is PET-OMATPES's structure.", "Relaxed CrSi: space group P2_13, 8 atoms in the primitive cell, 12.11 Å³ per atom, 5.49 g/cm³", "{\"group\": \"P2_13\", \"cell\": {\"a\": 4.593}, \"sites\": [[\"Cr\", \"4a\", 0.1115, 0.1115, 0.1115], [\"Si\", \"4a\", 0.4042, 0.4042, 0.4042]]}", "Neighbours: Cr has 7 Si (1 at 2.33, 3 at 2.42 and 3 at 2.55 Å) and 6 Cr at 2.82 Å. Si has 7 Cr (1 at 2.33, 3 at 2.42 and 3 at 2.55 Å). The shortest Si–Si distance is 2.84 Å.", "PET-OMATPES | r²SCAN | P2_13 | 12.11 | −0.272 | 64", "PET-OMat | PBE | P2_13 | 12.07 | −0.290 | 64", "MACE-MPA-0 | PBE | P2_13 | 12.53 | −0.309 | 15", "Each potential's energies are on its own scale. It relaxed the elements too, and the listed phases that were likeliest to compete: 7 compounds of other formulas. In PET-OMATPES the energy above these competing phases is 64 meV per atom, which is the height above the mixture.", "PET-MAD is left out, since it learned from calculations without spin. Given the above, the following numbers count as no result, and can be far off. PET-MAD gave a volume of 11.77 Å³ per atom, a formation energy of −0.259 eV per atom and a height of 95 meV per atom above the lowest mixture.", "In each potential, the lowest mixture is 60% CrSi₂ (from the Materials Project, space group I4/mmm) and 40% Cr₃Si (from the Materials Project, space group Pm-3n), by atoms.", "In our tests against r²SCAN, PET-OMATPES's formation energies were typically 0.2 eV too low for each Cr (with a scatter of 0.15). The two that learned PBE differ by over 40 meV per atom in a height, although their atoms are arranged alike, so at least one of them is far off here.", "Relaxing the crystal took 5 steps in PET-OMATPES (from PET-OMat's result), 5 steps in PET-OMat and 5 steps in MACE-MPA-0."]}, "run_times": {"this_calculation": ["The learned potentials MACE-MPA-0, PET-MAD, PET-OMat and PET-OMATPES, relaxation in each, 12 runs: from 19 s (8 atoms) to 37 s (22 atoms) on 4 vCPUs, summing to 5.0 min."]}}